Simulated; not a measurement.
{"formula": "CeRhGa", "space_group": "Pnma", "property": "electric field gradients and quadrupole couplings", "method": {"name": "r²SCAN", "program": "dft", "known_error": "In our tests on 74 crystals, none a known magnet or with a U, 83 quadrupole couplings lay typically 10% from the measured ones, but small ones can be far off, and in four salts with nearly degenerate d orbitals Fe's Mössbauer splittings were mostly 1.6 to 3 times too large."}, "notes": ["The gradients are for atoms at rest. Vzz is the tensor's principal value of largest size. A coupling is the size of eQVzz/h, for the isotope's tabulated quadrupole moment Q (Stone, IAEA, INDC(NDS)-0833, 2021).", "Spin–orbit coupling is left out, which can move the gradients at and beside Ce. In our tests it moved some heavy elements' by next to nothing, and Bi's in Bi₂Se₃ by over half.", "The gradients are those of the magnetic state, whose order, uneven filling of the orbitals or slight distortion can give a site a gradient or an asymmetry that the structure's symmetry forbids. Where it makes a site's atoms differ, the largest is given. An NQR line leaves out the hyperfine field of that order, which would split it.", "The remaining notes are on the crystal's structure and ground state.", "r²SCAN leaves the 4f electron of trivalent Ce at the Fermi level, which can make an insulator a metal. A partly filled 4f shell has several states in r²SCAN, and a calculation can end in one that is up to 0.1 eV per atom above the lowest.", "r²SCAN can give a metal moments that are too large, or that the real one lacks, and can choose the wrong order."], "caution": "Some of these results are doubtful; see the notes after them.", "structure": {"cell": {"a": 7.395, "b": 4.652, "c": 6.929}, "sites": [["Ce", "4c", 0.03, 0.25, 0.181], ["Rh", "4c", 0.3506, 0.25, 0.9377], ["Ga", "4c", 0.1904, 0.25, 0.6116]], "relaxed_in": "r²SCAN", "starting_structure": "a calculated one from the Materials Project"}, "values": {"sites": {"Ce": {"Vzz_1e21_V_per_m2": null}, "Rh": {"Vzz_1e21_V_per_m2": 6.38, "asymmetry": 0.32}, "Ga": {"Vzz_1e21_V_per_m2": -4.75, "asymmetry": 0.96, "Vzz_axis": "at 33° to its shortest bond (to Rh)", "isotope": "69Ga", "quadrupole_coupling_size_MHz": 19.6, "highest_NQR_line_MHz": 11.2}}}, "ground_state": {"method": "r²SCAN", "program": "dft", "energy_above_hull_meV_per_atom": 25, "magnetic_order": "ferromagnetic", "kind_of_order_is_decided_in_this_method": false}, "notes_on_the_results": {"notes": ["In 10²¹ V/m², Vzz comes out as +4.09 (asymmetry 0.48) at Ce. That isn't given as a value, since the f shell may be partly filled, and this calculation can't be relied on for which of its orbitals are filled.", "By Löwdin's projections, Ga's p orbital along the axis of Vzz holds 0.78 electrons, and the two across it 0.71 each on average. These counts move charge from anions to cations, so they compare only between sites with like neighbours, and to about 0.03 electron. In our tests an imbalance of under 0.2 electron followed the gradient poorly.", "At Rh, a coarser mesh of k-points may change the gradient by up to a quarter, or by 0.04 × 10²¹ V/m² where it is small.", "Where the asymmetry is near 1, Vzz's sign and axis say little.", "The remaining notes are on the crystal's structure and ground state.", "The crystal lies 25 meV per atom above another structure of this formula, one from our own calculations in space group Pnma too but with its atoms arranged differently.", "The magnetic order is undecided, since the lowest states are too close to rank with confidence."]}, "run_times": {"this_property": ["r²SCAN single point with electric field gradients (12 atoms, 840 k-points, spin-polarised): 6.8 min on 32 vCPUs (AMD EPYC).", "r²SCAN single point with electric field gradients (12 atoms, 400 k-points, spin-polarised): 5.0 min on 16 vCPUs (AMD EPYC).", "r²SCAN single point (12 atoms, 384 k-points, spin-polarised): 4.8 min on 16 vCPUs (AMD EPYC).", "Together these used 6.2 vCPU-hours."]}}